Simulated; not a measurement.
{"formula": "LiCuVO4", "space_group": "Imma", "property": "magnetic ordering temperature, exchange couplings and magnons", "method": {"name": "r²SCAN+U (U = 3 eV on Cu and 1 eV on V) fit to collinear orders' energies, with a classical Monte Carlo", "program": "The DFT code and UppASD 6.0.2", "known_error": "Our tests had too few crystals with such spins to give its error."}, "notes": ["These values belong to the calculated collinear order, which may well not be the real one, and another order would have others.", "The couplings are from the energies of collinear orders, with the relaxed crystal held. 15 runs were made, in cells of up to 28 atoms. The k-meshes have 32 to 72 points.", "Without a U, this fit gave KCuF₃ five times its measured temperature, so with spins on Cu its temperatures may be far too high.", "The model leaves out anisotropy, which can hold a collinear order against a small gain.", "The Curie–Weiss temperature is much rougher than an ordering temperature, and can have the wrong sign where couplings compete.", "A coupling's neighbours are the number of such pairs that an atom of its first site has, on average.", "With the same couplings, quantum spins S would have mean-field and Curie–Weiss temperatures (S + 1)/S times as large as these classical ones.", "With a U the couplings and magnons may still be too strong. Classical spins order too low, which can hide that in the temperature.", "The remaining notes are on the crystal's structure and ground state.", "In our tests on ten oxides and oxychlorides of divalent Cu, the gap in r²SCAN with a U missed measured ones by 0.4 eV on average, and was from 1.0 too narrow to 0.4 too wide.", "r²SCAN+U can choose the wrong magnetic order, or give one to a crystal that really has none."], "caution": "Some of these results are doubtful; see the notes after them.", "values": {"neel_temperature_K": null, "mean_field_temperature_K": null, "curie_weiss_temperature_K": 10, "model_keeps_the_order": false, "magnon_bandwidth_meV": null, "mean_spins_with_what_they_induce_μB": {"Cu": 1.0}, "chief_couplings": [{"pair": "Cu–Cu", "distance_Å": 2.88, "neighbours": 2, "spins": "half opposed", "J_meV": 3.59}, {"pair": "Cu–Cu", "distance_Å": 5.76, "neighbours": 2, "spins": "opposed", "J_meV": -2.37}, {"pair": "Cu–Cu", "distance_Å": 6.34, "neighbours": 4, "spins": "half opposed", "J_meV": 0.04}]}, "measured": ["The measured magnetic order of its Cu atoms is antiferromagnetic, in an incommensurate planar spiral, by neutron diffraction, at low temperature (quoted by Büttgen et al., arXiv:0912.4376, 2009).", "The measured Néel temperature of its Cu atoms is about 2.3 K, by magnetic susceptibility, on a single crystal (Krug von Nidda et al., arXiv:cond-mat/0201403, 2002).", "A real order can be non-collinear, or repeat over a longer distance than any of the few arrangements that are calculated.", "Measured: Curie-Weiss temperature -15 K (orthorhombically distorted inverse spinel).", "Measured: Curie-Weiss temperature -30 K (orthorhombically distorted spinel, fit above 100 K)."], "structure": {"cell": {"a": 5.647, "b": 5.76, "c": 8.74}, "sites": [["Li", "4c", 0.25, 0.25, 0.25], ["Cu", "4a", 0, 0, 0], ["V", "4e", 0, 0.25, 0.6167], ["O", "8h", 0, 0.0142, 0.7273], ["O", "8i", 0.2378, 0.25, -0.0008]], "relaxed_in": "r²SCAN+U (U = 3 eV on Cu and 1 eV on V)", "starting_structure": "a measured one from the Crystallography Open Database"}, "ground_state": {"method": "r²SCAN+U", "program": "dft", "energy_above_hull_meV_per_atom": 1, "magnetic_order": "antiferromagnetic"}, "notes_on_the_results": {"notes": ["They are fitted to E = −Σ J e·e over pairs of unit vectors, so a positive J favours parallel spins. There are 7 couplings, out to 6.3 Å, which take in those of longer bonds. Of the couplings, 4 are too small to tell from none, and taken as none. The fit misses the energies by 0.06 meV per spin, where those energies span 8.5 meV per spin.", "All of one atom's couplings add up to: Cu +4.74 meV. In such a sum each counts as positive where it favours this order. In the model, parallel spins lie 1.1 meV per spin above this order, with the structure held.", "Cooled in UppASD, the model ends in a spiral or canted state, 0.71 meV per spin below this order. That gain is 23.1% of the cooled state's energy. In that state the Cu–Cu pairs at 2.88 Å that are opposed in this order have a mean cosine of +0.38, and the Cu–Cu pairs at 2.88 Å that are parallel in this order have a mean cosine of +0.38.", "In a classical Monte Carlo (UppASD) the cooled state orders at 2.6 K, against 24 K in mean field. Since that state isn't the collinear order that was calculated, neither of its temperatures is given as a value. Its couplings of over a twentieth of the strongest join the spins only into chains. The Monte Carlo's figure then rests on what little holds the order together, and on the shape of the sample that was simulated, so it isn't given as a value. Whether and where the real crystal orders would also depend on quantum fluctuations and on the anisotropy, which is left out.", "The remaining notes are on the crystal's structure and ground state.", "Learned potentials relaxed some other structures of this formula and put them higher, and DFT didn't calculate them, so one may still be lower."]}, "run_times": {"this_property": ["r²SCAN+U single point, 14 runs (spin-polarised): from 15 s (14 atoms, 72 k-points) to 53 s (28 atoms, 32 k-points) on 4 vCPUs (AMD EPYC), summing to 8.1 min.", "r²SCAN+U single point (28 atoms, 32 k-points, spin-polarised): 24 s on 16 vCPUs (AMD EPYC).", "UppASD, classical Heisenberg Monte Carlo temperature scan with the model's ground state (4 spins and 16 couplings per cell, supercells of some thousands of spins): 26 s on 16 vCPUs (AMD EPYC).", "Together these used 46 vCPU-minutes."]}}